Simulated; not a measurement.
{"formula": "La2Pd4InGa3", "space_group": "P-4m2", "property": "orbital make-up of the electronic states", "method": {"name": "r²SCAN, with Löwdin's projections of the states", "program": "our DFT code", "known_error": "In our tests on 61 crystals, our DFT code and VASP agreed within 0.05 eV on a centre and 1 point on a share nine times in ten, but another choice of orbitals often changes a share by 10 to 60% of itself, and typically moves a centre by 0.1 eV, or by 0.3 for an early metal's d and 0.7 for a metal's p."}, "notes": ["Our DFT code projects the states on free atoms' orbitals, made orthogonal by Löwdin's method, and our own script averages over energy, so counts and shares are approximate.", "A shell's centre is the mean energy of the middle 80% of its filled states, over all its element's atoms, and its marks are the means around their 10% and 90% points. Its count includes its share of the bonds, so a formally empty shell has one too.", "Energies are from the Fermi level, and states are counted down to −12 eV, or −17 for La 5d, In 5s, In 5p, Ga 4s and Ga 4p. A shell may have gaps between its marks, so its centre is a mean and needn't be a level. Weight in a distant band can pull a mark far out, and the centre too.", "Densities of states are of both spins, and are converged to about 5%, except beside narrow peaks and in dips. Those at the Fermi level are averaged over about 0.1 eV, so beside a steep edge they take in its tail.", "The rest of the states lies in shells that aren't named, such as most elements' outer s, or in no orbital, as between the atoms. Most metals' empty p shells aren't projected on, so their neighbours' counts and shares take in part of that weight.", "The d shell of La is wide enough to take in part of the neighbours' states, so its weight in the filled states and at the Fermi level can be too high.", "The f shell of La is empty in the free atom, so its count is mixed in from other states, and its weight in the filled states and at the Fermi level depends much on the projection.", "These states are calculated without spin–orbit coupling, which would split In 5p."], "values": {"filled_shells": {"La 5d": {"electrons_per_atom": 1.9, "centre_eV": -2.4, "lower_mark_eV": -6.5, "upper_mark_eV": -0.2}, "La 4f": {"electrons_per_atom": 0.2, "centre_eV": -1.81, "lower_mark_eV": -4.5, "upper_mark_eV": -0.2}, "Pd 4d": {"electrons_per_atom": 9.3, "centre_eV": -3.37, "lower_mark_eV": -4.6, "upper_mark_eV": -2.2}, "In 5s": {"electrons_per_atom": 1.1, "centre_eV": -5.78, "lower_mark_eV": -8.2, "upper_mark_eV": -1.4}, "In 5p": {"electrons_per_atom": 2.0, "centre_eV": -2.79, "lower_mark_eV": -6.8, "upper_mark_eV": -0.3}, "Ga 4s": {"electrons_per_atom": 1.2, "centre_eV": -6.56, "lower_mark_eV": -8.1, "upper_mark_eV": -1.7}, "Ga 4p": {"electrons_per_atom": 2.1, "centre_eV": -2.62, "lower_mark_eV": -5.2, "upper_mark_eV": -0.3}}, "states_at_the_fermi_level_per_eV_per_atom": 0.64, "mean_states_per_eV_per_atom_in_ranges_from_the_fermi_level": {"−1.5 to 0 eV": 0.5, "−0.3 to 0 eV": 0.63, "0 to 0.3 eV": 0.63, "0 to 1.5 eV": 0.53}, "shares_at_the_fermi_level_percent": {"Ga 4p": 33, "La 5d": 29, "Pd 4d": 15, "In 5p": 9, "La 4f": 3, "Ga 4s": 3, "In 5s": 1, "the rest": 7}, "states_at_the_fermi_level_per_eV_per_atom_of_its_element": {"La 5d": 0.93, "La 4f": 0.1, "Pd 4d": 0.24, "In 5s": 0.042, "In 5p": 0.61, "Ga 4s": 0.061, "Ga 4p": 0.71}}, "structure": {"cell": {"a": 4.45, "c": 10.295}, "sites": [["La", "2g", 0, 0.5, 0.2424], ["Pd", "1a", 0, 0, 0], ["Pd", "1b", 0.5, 0.5, 0], ["Pd", "2g", 0, 0.5, 0.6425], ["In", "1c", 0.5, 0.5, 0.5], ["Ga", "1d", 0, 0, 0.5], ["Ga", "2g", 0, 0.5, 0.8831]], "relaxed_in": "r²SCAN", "starting_structure": "a calculated one from the Alexandria database"}, "ground_state": {"method": "r²SCAN", "program": "our DFT code", "energy_above_hull_meV_per_atom": 12, "magnetic_order": "none"}, "notes_on_the_results": {"notes": ["Within 1.5 eV of the Fermi level the density of states, per eV and atom and averaged over about 0.1 eV, is highest (0.66) at −0.45 eV. Within 1.5 eV of the Fermi level it is lowest (0.34) at −1.25 eV."]}, "run_times": {"this_property": ["Our DFT code, r²SCAN single point with density of states (10 atoms, 256 k-points, 1,575-point k-mesh for the density of states): 43 s on 16 vCPUs (AMD EPYC)."]}}